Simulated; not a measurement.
{"material": "amorphous SiO₂/largely crystalline HfO₂ with an oxide layer of 75% W and 25% Mo", "family": "dipole layers between amorphous silica and largely crystalline hafnia", "design": {"dopant": "W", "codopant": "Mo", "share": 25}, "added_cations_1e14_per_cm2": {"Mo": 1.81, "W": 5.44}, "method": "Learned potentials made this structure. NEP89 quenched the two films, and PET-MAD relaxed them, and then, with every mass set to 25 u, melted the middle of the stack at 5000 K, held it at 3200 K for 4.5 ps, cooled it to 1400 K in 9 ps and then to 100 K, and relaxed it. r²SCAN at 500 eV (PAW, Γ point, dipole correction) then relaxed it for up to 12 steps, towards 0.12 eV/Å. Atoms tagged 0 stayed where the potentials put them, and those tagged 2 moved as one body. The undoped stacks' and crystalline oxides' values were calculated beforehand in the DFT code, with the same PAW files. A threshold shift is the vacuum step of a blank, which is the same stack with a layer of HfO₂, less this stack's.", "check_against_measurements": "This method missed its check: for six elements, differences between mean shifts were 0.32 V off, where 0.25 was allowed and predicting no change gives 0.44. That supports a large change's direction, and not its size. The other quantities are unchecked. No measured shift was compared for Mo. No measured shift was compared for W.", "limits": "There is no silicon channel, gate metal or fixed charge, and the layer was put at the interface by hand. The potentials have no explicit long-range electrostatics. PET-MAD's energies favour large dipoles more than r²SCAN's do, so it probably exaggerates differences between layers. The slab's free faces can set its gap. The melt's height is fixed by an assumed volume for each oxide, which the added thickness mostly repeats.", "note": "This is one small glass. Its step scatters from glass to glass by 0.6 to 1.2 V, depending on the layer, so only the mean of many is a prediction. A state's shares are as the DFT code divides it among the atoms, and another division would give other shares.", "zero_of_the_shifts": "The blank only adds HfO₂ to HfO₂, which should shift nothing, yet its vacuum step lies 0.26 ± 0.05 V from that of the stack with no layer, for an unknown cause. So the zero of these shifts is unsure by about that much, and those from the blank were mostly more negative than the measured ones. This layer's mean shift is negative from the blank and positive from the stack with no layer, so the calculation doesn't show which way it moves a threshold.", "threshold_shift_of_all_cells_V": {"mean": -0.197, "standard_error": 0.074, "cells": 125, "mean_from_the_stack_with_no_layer": 0.069}, "r2SCAN": {"vacuum_step_hafnia_less_silica_eV": -0.98, "slab_gap_eV": 2.164, "highest_filled_state_shares": {"Si": 0.0, "O": 0.95, "Hf": 0.05, "W": 0.0, "Mo": 0.0}, "lowest_empty_state_shares": {"Si": 0.0, "O": 0.37, "Hf": 0.03, "W": 0.06, "Mo": 0.54}, "threshold_shift_V": -0.952, "largest_force_left_eV_per_angstrom": 0.095, "dopants": {"Mo": {"effective_coordination_number": 4.08, "oxygen_bond_angstrom": 1.793, "share_of_its_oxygens_on_Si": 0.11, "share_of_its_oxygens_on_Hf": 0.22}, "W": {"effective_coordination_number": 4.56, "oxygen_bond_angstrom": 1.839, "share_of_its_oxygens_on_Si": 0.07, "share_of_its_oxygens_on_Hf": 0.44}}, "Si_O_Si_bridges": 46, "oxygens_on_one_Si": 4, "O_O_bonds": 0}, "structure_from_the_learned_potentials": {"cell_angstrom": [10.5, 10.5, 31.0], "elements": "Si O O O O Si Si O O O Si O Si O O Si Si O Si Si O O O O O O O Si O O Si O O O O O O O Si O Si Si O O Si O Si O O O O Si O O O O Si O O O Si O O Si O O Si O O Si Si Si O Hf Hf O O O O O O O O Hf O Hf O O O O O Hf O Hf O Hf O O O O O Hf Hf O O Hf Hf O O O O O Hf Hf O O O O Hf Hf O O O O Hf Hf O O O O Hf Hf O O Hf Hf O Hf Hf O O O Hf O O O O O O O O O W W O W O O O O Mo O O O O O W O O O W Mo O O O W", "tags": "00000101101101110010101010110010110000110110010101101101111000011010010022122212111111222121212112212111221211122211112212211211122222211221221111111111111111111111111111111111", "positions_angstrom": [[2.89, 8.423, 5.92], [7.888, 6.806, 6.268], [8.286, 2.009, 7.246], [9.665, 8.575, 5.772], [4.387, 8.602, 5.345], [9.32, 0.108, 12.324], [6.776, 9.222, 8.801], [4.172, 3.397, 9.954], [0.17, 4.972, 12.612], [8.072, 8.752, 7.938], [1.389, 10.185, 13.742], [0.11, 6.086, 10.315], [1.938, 3.24, 6.987], [7.287, 0.006, 9.676], [0.368, 3.098, 14.712], [9.412, 5.058, 9.914], [1.843, 8.073, 8.461], [3.144, 2.26, 6.507], [8.083, 8.082, 13.196], [1.388, 6.0, 6.462], [6.206, 2.105, 10.685], [4.971, 0.527, 5.755], [2.004, 9.56, 12.384], [1.742, 9.541, 5.563], [9.901, 3.492, 9.964], [8.966, 5.626, 8.456], [8.397, 5.117, 11.213], [9.052, 5.17, 12.723], [0.643, 9.047, 7.92], [0.4, 2.81, 6.683], [0.126, 2.031, 10.149], [2.182, 4.626, 6.224], [4.117, 8.027, 11.686], [10.353, 0.202, 13.579], [7.006, 9.18, 5.51], [5.868, 2.868, 6.199], [1.496, 6.551, 7.993], [10.315, 5.756, 6.164], [2.527, 8.261, 11.573], [6.172, 8.205, 9.938], [8.16, 8.385, 6.343], [6.748, 0.654, 11.084], [7.837, 0.78, 12.284], [10.125, 0.452, 6.292], [8.85, 5.644, 6.833], [1.669, 2.27, 10.666], [0.329, 9.528, 6.382], [2.124, 8.338, 10.009], [4.987, 1.571, 8.258], [10.074, 0.924, 11.17], [1.769, 7.001, 12.229], [9.874, 1.693, 7.264], [9.02, 9.0, 12.209], [5.557, 10.178, 11.592], [2.157, 7.042, 5.485], [6.598, 7.95, 12.566], [5.611, 8.557, 11.437], [2.297, 4.844, 10.866], [8.709, 6.611, 13.363], [5.635, 9.435, 7.675], [4.702, 1.822, 6.666], [6.578, 3.609, 8.56], [3.113, 8.473, 7.537], [1.122, 5.714, 11.527], [2.282, 1.065, 14.005], [1.97, 3.516, 8.572], [2.574, 3.493, 10.055], [10.328, 1.296, 8.749], [8.047, 4.34, 6.369], [5.488, 2.681, 9.364], [7.188, 3.207, 7.091], [5.518, 9.542, 6.061], [3.467, 2.096, 23.828], [10.466, 0.626, 25.221], [1.737, 7.397, 20.284], [6.962, 2.096, 23.832], [5.211, 4.583, 25.598], [5.217, 7.024, 25.648], [8.691, 7.877, 18.503], [5.218, 9.833, 25.594], [8.758, 0.73, 21.918], [3.402, 8.62, 20.048], [7.032, 0.944, 20.002], [3.455, 10.123, 21.432], [0.428, 5.038, 16.793], [0.105, 4.646, 21.408], [10.463, 4.624, 23.641], [10.461, 7.347, 23.835], [10.472, 9.875, 23.636], [1.293, 0.462, 17.814], [1.719, 9.83, 25.592], [1.78, 9.244, 16.989], [3.464, 4.624, 23.642], [3.394, 4.676, 21.426], [10.464, 2.098, 23.834], [5.067, 7.308, 20.329], [1.735, 8.709, 21.978], [3.465, 7.345, 23.838], [8.712, 4.583, 25.596], [8.728, 3.577, 21.989], [6.969, 7.343, 23.829], [8.585, 2.128, 20.495], [0.097, 10.181, 21.495], [5.105, 5.905, 21.759], [1.719, 1.772, 25.644], [3.467, 0.626, 25.219], [5.286, 2.202, 20.224], [8.71, 7.028, 25.655], [3.823, 3.445, 19.958], [8.268, 1.55, 15.055], [10.163, 3.289, 19.781], [3.471, 9.87, 23.637], [6.965, 5.877, 25.225], [8.713, 3.213, 24.123], [5.142, 0.818, 21.811], [6.755, 9.435, 17.172], [0.337, 5.844, 19.476], [1.619, 5.983, 21.695], [6.964, 0.628, 25.223], [8.714, 8.463, 24.12], [5.208, 8.702, 21.952], [1.712, 4.58, 25.596], [8.718, 9.836, 25.588], [7.037, 6.437, 20.411], [6.886, 4.786, 21.585], [1.714, 8.461, 24.12], [3.959, 0.998, 16.442], [1.684, 3.5, 21.98], [8.476, 8.711, 21.963], [5.212, 1.776, 25.651], [5.214, 3.216, 24.123], [5.218, 8.461, 24.121], [1.708, 7.022, 25.65], [6.965, 9.873, 23.64], [10.46, 5.876, 25.226], [6.84, 10.156, 21.574], [3.662, 9.02, 17.279], [1.715, 3.214, 24.121], [3.462, 5.875, 25.228], [1.774, 0.662, 21.297], [8.712, 1.776, 25.65], [6.966, 4.621, 23.641], [4.981, 10.389, 17.772], [6.989, 3.504, 20.032], [1.871, 2.983, 18.35], [5.298, 4.455, 16.944], [9.487, 9.923, 16.734], [9.575, 7.257, 16.313], [5.772, 6.612, 18.395], [5.312, 3.439, 22.011], [10.053, 0.837, 19.719], [8.604, 3.989, 13.742], [8.493, 7.693, 20.371], [8.94, 3.061, 15.371], [6.993, 6.742, 16.05], [6.735, 5.591, 17.314], [9.14, 6.214, 21.343], [1.537, 9.256, 15.031], [4.266, 0.469, 19.516], [2.693, 3.722, 13.178], [10.233, 6.22, 17.762], [6.895, 8.778, 20.045], [8.038, 8.796, 14.678], [9.886, 2.499, 17.041], [5.75, 1.971, 17.877], [7.722, 3.966, 16.272], [4.828, 2.663, 16.425], [5.71, 2.489, 14.99], [8.435, 5.441, 18.095], [3.387, 6.166, 19.945], [8.312, 8.703, 16.535], [2.099, 2.822, 14.451], [3.076, 3.372, 15.861], [10.333, 8.488, 20.321], [1.126, 7.656, 18.011], [0.476, 2.024, 18.42]]}, "structure_after_r2SCAN": {"cell_angstrom": [10.5, 10.5, 31.0], "elements": "Si O O O O Si Si O O O Si O Si O O Si Si O Si Si O O O O O O O Si O O Si O O O O O O O Si O Si Si O O Si O Si O O O O Si O O O O Si O O O Si O O Si O O Si O O Si Si Si O Hf Hf O O O O O O O O Hf O Hf O O O O O Hf O Hf O Hf O O O O O Hf Hf O O Hf Hf O O O O O Hf Hf O O O O Hf Hf O O O O Hf Hf O O O O Hf Hf O O Hf Hf O Hf Hf O O O Hf O O O O O O O O O W W O W O O O O Mo O O O O O W O O O W Mo O O O W", "tags": "00000101101101110010101010110010110000110110010101101101111000011010010022122212111111222121212112212111221211122211112212211211122222211221221111111111111111111111111111111111", "positions_angstrom": [[2.89, 8.423, 5.92], [7.888, 6.806, 6.268], [8.286, 2.009, 7.246], [9.665, 8.575, 5.772], [4.387, 8.602, 5.345], [9.297, 0.103, 12.305], [6.776, 9.222, 8.801], [4.169, 3.415, 9.948], [0.14, 4.954, 12.592], [8.072, 8.752, 7.938], [1.373, 10.187, 13.718], [0.085, 6.11, 10.326], [1.938, 3.24, 6.987], [7.277, 0.007, 9.674], [0.274, 3.067, 14.645], [9.407, 5.066, 9.912], [1.843, 8.073, 8.461], [3.144, 2.26, 6.507], [8.066, 8.075, 13.166], [1.388, 6.0, 6.462], [6.177, 2.098, 10.684], [4.971, 0.527, 5.755], [1.987, 9.557, 12.361], [1.742, 9.541, 5.563], [9.911, 3.505, 9.952], [8.966, 5.626, 8.456], [8.371, 5.107, 11.189], [9.018, 5.162, 12.7], [0.643, 9.047, 7.92], [0.4, 2.81, 6.683], [0.122, 2.04, 10.145], [2.182, 4.626, 6.224], [4.101, 8.016, 11.678], [10.328, 0.171, 13.562], [7.006, 9.18, 5.51], [5.868, 2.868, 6.199], [1.496, 6.551, 7.993], [10.315, 5.756, 6.164], [2.512, 8.248, 11.573], [6.16, 8.201, 9.924], [8.16, 8.385, 6.343], [6.727, 0.65, 11.078], [7.819, 0.781, 12.27], [10.125, 0.452, 6.292], [8.85, 5.644, 6.833], [1.667, 2.278, 10.664], [0.329, 9.528, 6.382], [2.112, 8.324, 10.01], [4.987, 1.571, 8.258], [10.06, 0.949, 11.177], [1.756, 6.991, 12.24], [9.874, 1.693, 7.264], [8.987, 9.0, 12.166], [5.544, 10.165, 11.58], [2.157, 7.042, 5.485], [6.584, 7.925, 12.537], [5.595, 8.545, 11.422], [2.276, 4.865, 10.837], [8.713, 6.614, 13.324], [5.635, 9.435, 7.675], [4.702, 1.822, 6.666], [6.578, 3.609, 8.56], [3.113, 8.473, 7.537], [1.101, 5.714, 11.527], [2.245, 1.081, 13.956], [1.97, 3.516, 8.572], [2.57, 3.503, 10.053], [10.328, 1.296, 8.749], [8.047, 4.34, 6.369], [5.48, 2.688, 9.36], [7.188, 3.207, 7.091], [5.518, 9.542, 6.061], [3.32, 2.094, 23.734], [10.32, 0.623, 25.127], [1.6, 7.39, 20.19], [6.816, 2.093, 23.738], [5.065, 4.581, 25.504], [5.071, 7.022, 25.555], [8.541, 7.886, 18.393], [5.072, 9.83, 25.5], [8.6, 0.742, 21.835], [3.248, 8.623, 19.962], [6.884, 0.956, 19.913], [3.312, 10.126, 21.35], [0.323, 4.969, 16.689], [-0.02, 4.629, 21.323], [10.317, 4.621, 23.547], [10.314, 7.345, 23.742], [10.325, 9.872, 23.543], [1.206, 0.384, 17.817], [1.572, 9.828, 25.498], [1.771, 9.21, 16.957], [3.317, 4.622, 23.548], [3.256, 4.68, 21.327], [10.318, 2.096, 23.741], [4.919, 7.304, 20.24], [1.579, 8.712, 21.878], [3.318, 7.342, 23.744], [8.566, 4.581, 25.502], [8.59, 3.582, 21.882], [6.822, 7.341, 23.735], [8.447, 2.116, 20.403], [-0.043, 10.172, 21.413], [4.96, 5.901, 21.661], [1.572, 1.769, 25.55], [3.321, 0.623, 25.125], [5.148, 2.225, 20.156], [8.564, 7.025, 25.562], [3.69, 3.458, 19.85], [8.181, 1.531, 14.947], [10.07, 3.236, 19.686], [3.324, 9.867, 23.543], [6.818, 5.875, 25.131], [8.566, 3.211, 24.029], [4.998, 0.825, 21.737], [6.695, 9.462, 17.093], [0.249, 5.803, 19.364], [1.482, 5.98, 21.601], [6.817, 0.625, 25.129], [8.568, 8.461, 24.026], [5.07, 8.706, 21.848], [1.566, 4.577, 25.503], [8.572, 9.834, 25.494], [6.899, 6.491, 20.391], [6.754, 4.793, 21.495], [1.567, 8.458, 24.026], [3.849, 0.993, 16.409], [1.545, 3.497, 21.877], [8.354, 8.712, 21.862], [5.066, 1.774, 25.557], [5.067, 3.213, 24.029], [5.071, 8.459, 24.028], [1.562, 7.02, 25.556], [6.819, 9.871, 23.546], [10.313, 5.873, 25.132], [6.687, 10.168, 21.492], [3.652, 8.997, 17.248], [1.569, 3.211, 24.027], [3.315, 5.873, 25.134], [1.628, 0.667, 21.219], [8.566, 1.774, 25.556], [6.819, 4.619, 23.547], [4.926, 10.404, 17.733], [6.85, 3.531, 19.929], [1.765, 2.923, 18.234], [5.189, 4.452, 16.817], [9.432, 9.93, 16.677], [9.503, 7.232, 16.245], [5.687, 6.543, 18.348], [5.181, 3.443, 21.915], [9.908, 0.794, 19.651], [8.531, 3.998, 13.713], [8.367, 7.713, 20.27], [8.86, 3.026, 15.319], [6.926, 6.71, 16.01], [6.648, 5.542, 17.248], [9.04, 6.212, 21.189], [1.54, 9.26, 15.004], [4.149, 0.473, 19.442], [2.598, 3.766, 13.13], [10.152, 6.17, 17.655], [6.779, 8.812, 19.936], [7.998, 8.775, 14.639], [9.787, 2.401, 16.96], [5.686, 1.981, 17.779], [7.627, 3.899, 16.242], [4.736, 2.646, 16.341], [5.578, 2.446, 14.884], [8.37, 5.432, 18.013], [3.252, 6.169, 19.849], [8.256, 8.71, 16.512], [2.015, 2.834, 14.389], [2.975, 3.375, 15.806], [10.193, 8.49, 20.205], [1.054, 7.619, 17.919], [0.373, 1.967, 18.36]]}, "run_times": ["melt and quench of 2 cells with the learned potential PET-MAD, 64 runs (176 atoms): 2,081 to 5,469 s each on 4 vCPUs (AMD EPYC, Intel Xeon).", "r²SCAN relaxation, 127 runs (176 atoms): 154 to 815 s each on 16 vCPUs (AMD EPYC, Intel Xeon).", "HSE06 single point, 4 runs (176 atoms): 682 to 804 s each on 16 vCPUs (AMD EPYC, Intel Xeon)."]}